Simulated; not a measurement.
{"formula": "Na2CuCl4", "space_group": "C2/m", "property": "band gap", "method": {"name": "HSE06, without phonons or spin–orbit coupling", "program": "dft", "known_error": "In our tests on 44 magnetic insulators of 3d metals, HSE06 missed the measured gap, mostly an edge of absorption, by 0.7 eV on average, and was usually too wide."}, "notes": ["Whether the gap is direct is judged in the zone of the magnetic cell, which is twice as large as the crystal's primitive cell and folds its bands.", "Excitations within a partly filled d shell can absorb light far below this gap.", "The remaining notes are on the crystal's structure and ground state.", "r²SCAN can choose the wrong magnetic order, or give one to a crystal that really has none."], "values": {"band_gap_eV": 3.01, "gap_type": "indirect", "least_direct_gap_eV": 3.13, "sizes_of_the_largest_moments_within_atomic_spheres_μB": {"Cu": 0.67}}, "structure": {"cell": {"a": 7.971, "b": 10.732, "c": 3.891, "beta": 90.79}, "sites": [["Na", "4e", 0.25, 0.25, 0], ["Cu", "2c", 0, 0, 0.5], ["Cl", "4h", 0, 0.218, 0.5], ["Cl", "4i", 0.2206, 0, 0.8797]], "relaxed_in": "r²SCAN", "starting_structure": "a calculated one, made by putting other elements into a structure from the Materials Project or the Crystallography Open Database and relaxing it with the learned potential PET-OMat"}, "ground_state": {"method": "r²SCAN", "program": "dft", "energy_above_hull_meV_per_atom": 17, "band_gap_eV": 1.3, "magnetic_order": "antiferromagnetic"}, "run_times": {"this_property": ["HSE06 single point with band energies (14 atoms, 3×3×3 k-mesh, bands at 6 k-points, spin-polarised): 48 s on 16 vCPUs (Intel Xeon)."]}}